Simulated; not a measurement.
{"formula": "La2Cu3Sn", "space_group": "Fmmm", "property": "Mössbauer parameters", "of": {"nucleus": "119Sn"}, "method": {"name": "r²SCAN", "program": "dft", "known_error": "In our tests its isomer shifts missed 27 measured ones by 0.12 mm/s on average, and its splittings were typically a quarter off, and too large for tin(II)."}, "notes": ["The parameters are for atoms at rest. Velocities are for the γ ray of 23.87 keV. The splitting has the sign of eQVzz, for the excited level's tabulated quadrupole moment Q of −132 mb (Stone, IAEA, INDC(NDS)-0833, 2021).", "The isomer shift is against CaSnO₃ or SnO₂, from the density at the nucleus by a straight line that is fitted to the measured shifts of 27 sites. How well it ranks similar crystals hasn't been tested.", "Spin–orbit coupling is left out, which can move the gradients at and beside Sn. In our tests it moved some heavy elements' by next to nothing, and Bi's in Bi₂Se₃ by over half."], "structure": {"cell": {"a": 8.144, "b": 8.986, "c": 15.278}, "sites": [["La", "8f", 0.25, 0.25, 0.25], ["La", "8g", 0.2298, 0, 0], ["Cu", "8i", 0, 0, 0.1629], ["Cu", "16m", 0, 0.2575, 0.4186], ["Sn", "8i", 0, 0, 0.3369]], "relaxed_in": "r²SCAN", "starting_structure": "a guess, made by putting other elements into a known structure and scaling its cell"}, "values": {"sites": {"Sn": {"isomer_shift_mm_per_s": 1.81, "quadrupole_splitting_mm_per_s": 0.22, "Vzz_1e21_V_per_m2": -2.65, "asymmetry": 0.22, "Vzz_axis": "along a"}}}, "ground_state": {"method": "r²SCAN", "program": "dft", "energy_above_hull_meV_per_atom": 88, "magnetic_order": "none"}, "notes_on_the_results": {"notes": ["By Löwdin's projections, Sn's valence shell holds 1.42 s and 3.41 p electrons, of which the p orbital along the axis of Vzz holds 1.16 electrons, and the two across it 1.12 each on average. These counts move charge from anions to cations, so they compare only between sites with like neighbours, and to about 0.03 electron. In our tests an imbalance of under 0.2 electron followed the gradient poorly. In a few test crystals an s electron was worth about +3.6 mm/s of shift, and a p electron −0.4."]}, "run_times": {"this_property": ["r²SCAN single point with electric field gradients, 2 runs (12 atoms): 22 s (360 k-points) and 35 s (720 k-points) on 16 vCPUs (Intel Xeon).", "r²SCAN single point (12 atoms, 360 k-points): 19 s on 16 vCPUs (AMD EPYC).", "Together these used 20 vCPU-minutes."]}}